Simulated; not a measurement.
{"formula": "CsAgH2I4", "space_group": "I222", "property": "effective masses", "method": {"name": "r²SCAN+rVV10 without spin–orbit coupling or phonons, as the bare bands' conductivity masses, averaged over each edge's carriers at 300 K", "program": "The DFT code and BoltzTraP2 26.3.1", "known_error": "In our tests against HSE06 with spin–orbit coupling, r²SCAN's mean masses were 8% off for the electrons of 12 semiconductors and 13% off for the holes of nine, which were mostly too light."}, "notes": ["A carrier's mass is the harmonic mean over directions.", "The distance to the next band is the least at one k-point, among the states within 0.1 eV of the edge.", "Spin–orbit coupling on its heavy atoms can change the masses markedly.", "Coordinates of k are in the reciprocal axes of the conventional cell.", "The remaining notes are on the crystal's structure and ground state.", "r²SCAN+rVV10 puts Cu's and Ag's filled d levels too high, so such a compound's gap is typically 1 to 2 eV too narrow, and can close.", "With spin–orbit coupling a gap in r²SCAN+rVV10 is usually too narrow, so it needn't be nearer the real one than the gap without."], "caution": "Some of these results are doubtful; see the notes after them.", "values": {"electron_mass_mₑ": 0.38, "electron_masses_by_direction_mₑ": {"along a": 0.3, "along b": 0.42, "along c": 0.44}, "electron_density_of_states_mass_mₑ": 0.38, "effective_density_of_conduction_states_at_300_K_per_cm3": 5.8e+18, "conduction_bottom_at": "Γ", "distance_to_the_next_conduction_band_eV": 0.72, "hole_mass_mₑ": 1.4, "hole_masses_by_direction_mₑ": {"along a": 0.72, "along b": 1.7, "along c": 9.7}, "hole_density_of_states_mass_mₑ": 5.7, "effective_density_of_valence_states_at_300_K_per_cm3": 3.4e+20, "valence_top_at": "near k = (0.58, 0, 0)", "distance_to_the_next_valence_band_eV": 0.05}, "structure": {"cell": {"a": 6.619, "b": 8.953, "c": 9.563}, "sites": [["Cs", "2a", 0, 0, 0], ["Ag", "2c", 0, 0, 0.5], ["H", "4j", 0, 0.5, 0.1676], ["I", "8k", 0.2138, 0.3554, 0.8227]], "relaxed_in": "r²SCAN+rVV10", "starting_structure": "a calculated one from the Alexandria database"}, "ground_state": {"method": "r²SCAN+rVV10", "program": "dft", "energy_above_hull_meV_per_atom": 46, "magnetic_order": "none"}, "notes_on_the_results": {"notes": ["The valence band comes within 0.02 eV of its top at the zone-boundary point k = (0.5, 0, 0.5) too.", "HSE06 puts the valence top at Γ, so the holes' masses may differ from these."]}, "run_times": {"this_property": ["r²SCAN+rVV10 single point with band energies, 2 runs (8 atoms, 32 k-points): 10 s (bands at 1 k-point) and 28 s (bands at 51 k-points) on 4 vCPUs (Intel Xeon).", "r²SCAN+rVV10 single point with band energies, 5 runs (8 atoms, 32 k-points): from 8 s (bands at 284 k-points) to 14 s (bands at 94 k-points) on 16 vCPUs, summing to 50 s.", "BoltzTraP2, band interpolation and Boltzmann transport (8 atoms, 3 bands, 654 irreducible k-points): 19 s on 4 vCPUs (AMD EPYC).", "Together these used 17 vCPU-minutes."]}}